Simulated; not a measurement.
{"formula": "SrCa2LaIr", "space_group": "P4/mmm", "property": "relaxed structure and formation energy", "method": {"name": "r²SCAN", "program": "our DFT code", "known_error": "On alloys and other crystals with few anions or none in our tests, it missed measured formation enthalpies by 0.05 eV per atom and volumes by 1.5% on average. Its competing phases and elements may have used any of our builds. Put on one zero, their energies agreed within 0.13 meV per atom in nine of ten, but about one magnetic run in fifty ended in another state."}, "notes": ["A learned potential took the relaxation's first steps, and DFT finished it. No distortion of lower symmetry was looked for, except any that an order of spins or orbitals brings, so the crystal may be unstable against one.", "The values with spin–orbit coupling rest on a further run, with no atom moved. All the others leave it out. In our tests on six compounds, our DFT code and VASP differed by 0.01 eV per atom on average in the coupling's effect on the formation energy.", "The hull is built from a list of measured and predicted phases of these elements, in the same method. Most of those were relaxed by a learned potential and then loosely by DFT, which in a few left the potential's cell as it was.", "In our tests the cohesive energies of 22 transition metals missed by 0.4 eV per atom on average, and a compound carries its elements' errors in proportion.", "The states at the Fermi level are averaged over about 0.1 eV.", "Our list of phases has no other structure of this formula, so none was compared."], "structure": {"cell": {"a": 5.791, "c": 5.519}, "sites": [["Sr", "1a", 0, 0, 0], ["Ca", "2e", 0, 0.5, 0.5], ["La", "1c", 0.5, 0.5, 0], ["Ir", "1d", 0.5, 0.5, 0.5]], "relaxed_in": "r²SCAN", "before_relaxation": {"source": "a calculated one from the Alexandria database", "space_group": "P4/mmm", "cell": {"a": 5.794, "c": 5.541}, "sites": [["Sr", "1a", 0, 0, 0], ["Ca", "2e", 0, 0.5, 0.5], ["La", "1c", 0.5, 0.5, 0], ["Ir", "1d", 0.5, 0.5, 0.5]]}}, "values": {"formation_energy_eV_per_atom": -0.324, "energy_above_hull_meV_per_atom": 28, "cohesive_energy_eV_per_atom": 3.73, "band_gap_eV": 0.0, "states_at_fermi_level_per_eV_per_atom": 0.71, "unenhanced_sommerfeld_coefficient_mJ_per_K2_per_mol_of_atoms": 1.67, "density_g_per_cm3": 4.48, "volume_Å3_per_atom": 37.02, "magnetic_order": "none", "formation_energy_with_spin_orbit_eV_per_atom": -0.302, "band_gap_with_spin_orbit_eV": 0.0, "states_at_fermi_level_with_spin_orbit_per_eV_per_atom": 0.73, "dimensions_of_bonding": 3, "is_polar": false, "nearest_neighbours_Å": {"La–Ir": 2.76, "Ca–Ir": 2.9, "Sr–Ca": 4.0}, "neighbours": {"Sr": "8 Ca at 4.00 Å and 4 La at 4.09 Å [cuboctahedron]", "Ca": "2 Ir at 2.90 Å (180° apart), 4 Sr at 4.00 Å and 4 La at 4.00 Å", "La": "2 Ir at 2.76 Å (180° apart), 8 Ca at 4.00 Å and 4 Sr at 4.09 Å", "Ir": "2 La at 2.76 Å and 4 Ca at 2.90 Å"}, "lowest_mixture_of_other_formulas": [{"formula": "Ca2LaIr", "space_group": "Cmcm", "share_of_atoms": 0.8, "formation_energy_eV_per_atom": -0.44, "structure_is_from": "OQMD"}, {"formula": "Sr", "share_of_atoms": 0.2}], "energy_above_that_mixture_meV_per_atom": 28}, "notes_on_the_results": {"notes": ["The formation energy is relative to fcc Sr (ferromagnetic in r²SCAN, unlike the real metal; the moments lower that metal by about 8 meV per Sr atom), fcc Ca, double hcp La and fcc Ir.", "No lower state came from starting with parallel or opposed spins."]}, "run_times": {"relaxation_and_ground_state": ["The learned potential PET-MAD, first guess at the structure, which DFT may not use (5 atoms): 13 s on 4 vCPUs (AMD EPYC).", "Our DFT code, r²SCAN single point, 17 runs: from 7 s (5 atoms, 180 k-points, light settings) to 1.8 min (10 atoms, 128 k-points, spin-polarised, light settings) on 4 vCPUs (Intel Xeon), summing to 7.7 min.", "Our DFT code, r²SCAN relaxation (5 atoms, 200 k-points, 6 steps): 26 s on 4 vCPUs (Intel Xeon).", "Our DFT code, r²SCAN relaxation (5 atoms, 490 k-points, 5 steps): 10 s on 16 vCPUs (Intel Xeon).", "Our DFT code, r²SCAN single point with band energies (5 atoms, 250 k-points, bands at 138 k-points): 47 s on 4 vCPUs (Intel Xeon).", "Our DFT code, r²SCAN single point with density of states (5 atoms, 108 k-points, 864-point k-mesh for the density of states): 29 s on 4 vCPUs (Intel Xeon).", "Our DFT code, r²SCAN+SOC single point with density of states (5 atoms, 108 k-points, 864-point k-mesh for the density of states): 15 s on 16 vCPUs (Intel Xeon).", "Together these used 45 vCPU-minutes."]}}